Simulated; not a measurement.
{"formula": "Ti2Ni21B6", "space_group": "Fm-3m", "property": "phonon-limited electrical resistivity", "method": {"name": "An attempt at harmonic phonons and their coupling to each spin's electrons by linear response in PBEsol, without spin–orbit coupling", "program": "dft", "known_error": "It leaves out magnons and disorder of the spins, and in our tests it gave 0.24 to 0.79 times the measured resistivities of seven magnets that are ordered at 300 K, and Fe's current a polarisation of 21%, against 77% measured in a film (arXiv:2412.20531)."}, "notes": ["It's in PBEsol since we don't run r²SCAN's linear response on magnets."], "caution": "The crystal's structure or ground state is in some doubt; see the notes after the results.", "structure": {"cell": {"a": 10.386}, "sites": [["Ti", "8c", 0.25, 0.25, 0.25], ["Ni", "4a", 0, 0, 0], ["Ni", "32f", 0.3829, 0.3829, 0.3829], ["Ni", "48h", 0, 0.1698, 0.1698], ["B", "24e", 0.2696, 0, 0]], "relaxed_in": "r²SCAN", "starting_structure": "a calculated one from the Materials Project"}, "values": {"resistivity_300K_microohm_cm": null}, "ground_state": {"method": "r²SCAN", "program": "dft", "energy_above_hull_meV_per_atom": 0, "magnetic_order": "ferromagnetic", "kind_of_order_is_decided_in_this_method": false}, "notes_on_the_results": {"notes": ["No value is given. PBEsol loses its moments, so the response would be of another state than the ground state's. Either state may be the real one.", "The remaining notes are on the crystal's structure and ground state.", "The magnetic order is undecided, since the lowest states are too close to rank with confidence. DFT often gives a metal weak moments that the real one lacks, so this one's may not be real."]}, "run_times": {"this_property": ["PBEsol single point, 2 runs (29 atoms): 7 s (3×3×3 k-mesh, spin-polarised) and 13 s (7×7×7 k-mesh) on 4 vCPUs (Intel Xeon).", "PBEsol single point (29 atoms, 7×7×7 k-mesh, spin-polarised): 22 s on 16 vCPUs (AMD EPYC).", "PBEsol relaxation (29 atoms, 5×5×5 k-mesh, 6 steps): 9 s on 16 vCPUs (AMD EPYC).", "Together these used 9.6 vCPU-minutes."]}}